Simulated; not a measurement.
{"formula": "K2SrP2O6", "space_group": "C2/m", "property": "lattice thermal conductivity", "of": {"temperature_K": 600}, "method": {"name": "the phonons' Boltzmann equation with three-phonon, four-phonon and isotope scattering, and wave-like tunnelling between branches, on forces from r²SCAN", "program": "The DFT code, phono3py 4.13 and FourPhonon 1.3, with our own scripts for the force constants", "known_error": "In our tests near 300 K, some in PBEsol, crystals that were too anharmonic for this method or had imaginary modes came out at 0.3 to 4 times the measured value."}, "notes": ["The crystal is taken as perfectly ordered, and any mixing of its elements on one kind of site, as in a solid solution, would usually lower the conductivity, and greatly if their masses differ widely.", "An element's sites are numbered in the order in which the structure lists them.", "Wavevectors q are in the reciprocal axes of the conventional cell.", "The remaining notes are on the crystal's structure and ground state.", "The gap in r²SCAN is typically 20 to 30% too narrow, by our tests."], "caution": "Some of these results are doubtful; see the notes after them.", "values": {"conductivity_W_per_m_K": null}, "structure": {"cell": {"a": 10.23, "b": 5.882, "c": 6.93, "beta": 123.21}, "sites": [["K", "4i", 0.2109, 0, 0.6921], ["Sr", "2a", 0, 0, 0], ["P", "4i", 0.464, 0, 0.3198], ["O", "4i", 0.2853, 0, 0.1703], ["O", "8j", 0.0337, 0.2836, 0.2871]], "relaxed_in": "r²SCAN", "starting_structure": "a calculated one from the Alexandria database"}, "ground_state": {"method": "r²SCAN", "program": "dft", "energy_above_hull_meV_per_atom": 21, "magnetic_order": "none"}, "notes_on_the_results": {"notes": ["The conductivity isn't settled, since the calculation gives its phonons a mean width of 16.0% of their frequencies, counting none as over 100%, which is too wide for the method, whose limit is 8%. That width may be the method's error, since the crystal has stiff bonds, with phonons up to 1156 cm⁻¹, and where such bonds swing, as in a molecular ion, this method can overstate four-phonon scattering. Without four-phonon scattering, whose calculated rates are unsure once they are so high, the mean width would be 3.8%. The fitted force constants give no imaginary phonon.", "The solution itself came to 0.99 W/(m K), as a mean over directions. That and the figures below may be far off, and count as no values. In our tests, crystals that were too anharmonic mostly came out at 0.4 to 0.9 times their measured conductivities, but CuI at 4 times. The force constants were fitted to the forces in 128 randomly displaced supercells, with Born charges found by perturbation theory with r²SCAN.", "By direction, the solution came to 1.15 W/(m K) along a, 0.94 along b and 0.99 along c, and its principal values are 0.88, 0.94 and 1.16. The lowest lies 6° from the normal to a and b.", "The heat capacity is 2.34 MJ/(m³ K). In displacements as large as classical thermal motion's, the cubic forces are 21% of the harmonic ones. The strongest bonds set that figure, which says little of a loosely held atom. Over all the modes, most of which carry little heat, the phonons' widths are on average 16.0% of their frequencies, and would be 3.8% without four-phonon scattering. Four-phonon collisions make 39% of the scattering of those that carry the heat.", "Half of the heat is carried by phonons below 61 cm⁻¹, and nine tenths below 533, in a spectrum that reaches 1156 and whose widest gap runs from 668 to 920. Half is carried by free paths of over 3.8 nm, in modes that hold 0.93% of the heat capacity. Half is carried by phonons that are faster than 2.9 km/s, and half by those that live longer than 1.2 ps. These medians follow whichever modes still carry the heat, so more scattering can raise them.", "By frequency, in steps of 100 cm⁻¹ from zero, the shares of the heat are 68, 11, 2, 1, 1 and 14%, with 3% above 600. By branch, counted from the lowest at each wavevector, the first 6 carry 25, 25, 17, 1, 0 and 0%, and the other 27 together 32%.", "These are the 8 modes with the largest shares of the heat on this mesh of 810 wavevectors, each with its number of equivalent wavevectors, its frequency, speed and lifetime, and their joint share: branch 1 at q = (0, 0, 1/9), ×2, 21 cm⁻¹, 4.0 km/s, 9.4 ps, 2.7%; branch 3 at q = (0, 1/9, 0), ×2, 37 cm⁻¹, 5.7 km/s, 3.7 ps, 2.2%; branch 2 at q = (1/5, 0, −1/9), ×2, 27 cm⁻¹, 3.8 km/s, 7.4 ps, 2.1%; branch 3 at q = (1/5, 0, −1/9), ×2, 38 cm⁻¹, 5.5 km/s, 3.2 ps, 1.9%; branch 2 at q = (0, 1/9, 1/9), ×4, 29 cm⁻¹, 3.2 km/s, 5.3 ps, 1.7%; branch 3 at q = (0, 0, 1/9), ×2, 34 cm⁻¹, 5.6 km/s, 2.8 ps, 1.6%; branch 3 at q = (1/5, 1/9, −1/9), ×4, 53 cm⁻¹, 5.4 km/s, 1.7 ps, 1.6%; branch 1 at q = (1/5, 1/9, −1/9), ×4, 29 cm⁻¹, 3.0 km/s, 5.2 ps, 1.5%. The modes nearest Γ also stand for the longer waves that the mesh misses, so their shares, and those of the lowest frequencies, depend on the mesh. The four-phonon rates are sampled at random, so the lifetime and share of a mode that is scattered mostly that way can be far off.", "It would be 90% higher without four-phonon scattering, the same with one isotope of each element, and the same by relaxation times. The rise without four-phonon scattering is more than those collisions' share suggests, partly since it rests on modes with little other scattering, which are sampled coarsely. Tunnelling between modes gives 43% of it, or 0.43 W/(m K), which is left out of the shares of the heat above. Our own correction for the longest sound waves, which phono3py's mesh samples poorly, gives 7% of the conductivity. In grains of 100 nm, whose walls scatter every phonon, it is 0.95 W/(m K), or 96% as much. That includes 0.43 W/(m K) of tunnelling, which was calculated again with the walls' scattering added to the modes' widths. Of the heat in those grains, tunnelling aside, half is carried below 64 cm⁻¹ and nine tenths below 534, and the lowest three branches carry 64%. With tunnelling, the conductivity within such a grain is 1.10 W/(m K) along a, 0.90 along b and 0.95 along c. Tunnelling isn't calculated again for the mean values without four-phonon scattering and with one isotope of each element, but is held at 0.43 W/(m K).", "By the fitted force constants, the lowest optical mode at Γ is 78 cm⁻¹, with 82% of its kinetic energy on O (72% on O2 and 10% on O1) and 15% on P; and the lowest mode of the waves that double the cell, at q = (0, 0, 1/2), is 53 cm⁻¹, with 39% of its kinetic energy on O (21% on O2 and 18% on O1), 31% on Sr and 20% on K. A mode can be low because its atoms are heavy, so these shares needn't show which atom is held most loosely.", "At 600 K its phonons are strongly damped. Heat then also shifts their frequencies, which is left out, and can change the value by a third or more. The widths and the four-phonon share may be too high, and the conductivity too low, since the crystal has stiff bonds, with phonons up to 1156 cm⁻¹, and where such bonds swing, as in a molecular ion, this method can overstate four-phonon scattering.", "A separate calculation of its harmonic spectrum, by frozen waves, found no imaginary mode at its own wavevectors."]}, "run_times": {"this_property": ["Drawing of randomly displaced supercells: 2 s on 4 vCPUs (Intel Xeon).", "r²SCAN single point, 76 runs: from 12 s (33 atoms, 6 k-points) to 34 s (44 atoms, 6 k-points) on 4 vCPUs (Intel Xeon), summing to 26 min.", "r²SCAN single point, 56 runs: from 4 s to 21 s (both of those: 55 atoms, 6 k-points) on 16 vCPUs, summing to 9.5 min.", "r²SCAN DFPT permittivity and Born charges with their ground state (11 atoms, 60 k-points, further k-points of its own for the field's response): 4 s on 16 vCPUs (AMD EPYC).", "phono3py and FourPhonon, phonon Boltzmann transport with three-phonon scattering and randomly sampled four-phonon processes, after a fit of force constants to given forces (11 atoms, 810 three-phonon q-points): 5.2 min on 16 vCPUs (AMD EPYC).", "Together these used 5.7 vCPU-hours."]}}